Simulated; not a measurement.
{"formula": "Y4Ni3FeO12", "space_group": "P-1", "property": "orbital make-up of the electronic states", "method": {"name": "r²SCAN+U (U = 2.4 eV on Ni and 2.5 eV on Fe), with Löwdin's projections of the states", "program": "our DFT code", "known_error": "In our tests on eleven compounds of Cr to Ni, VASP's U, which acts on other orbitals than our DFT code's, gave the d states 1 to 9 points more of the valence edge, in one made the lowest empty state another band's, and moved the d states' centre up by up to 0.4 eV and the anion's p down by up to 0.6 in the five where those were compared, while another choice of orbitals often changes a share by 10 to 60% of itself."}, "notes": ["Our DFT code projects the states on free atoms' orbitals, made orthogonal by Löwdin's method, and our own script averages over energy, so counts and shares are approximate.", "A shell's centre is the mean energy of the middle 80% of its filled states, over all its element's atoms, and its marks are the means around their 10% and 90% points. Its count includes its share of the bonds, so a formally empty shell has one too.", "What a shell has below the lowest energy that is counted, as in the 2s bands of N, O and F, is left out, so its count can be short.", "Energies are from the Fermi level, and states are counted down to −12 eV. A shell may have gaps between its marks, so its centre is a mean and needn't be a level. Weight in a distant band can pull a mark far out, and the centre too.", "The U lowers the filled states of the shell that it acts on and raises the empty ones, so these figures depend on its size.", "Densities of states are of both spins, and are converged to about 5%, except beside narrow peaks and in dips. Those at the Fermi level are averaged over about 0.1 eV, so beside a steep edge they take in its tail.", "The rest of the states lies in shells that aren't named, such as most elements' outer s, or in no orbital, as between the atoms. Most metals' empty p shells aren't projected on, so their neighbours' counts and shares take in part of that weight.", "The d shell of Y is wide enough to take in part of the neighbours' states, so its weight in the filled states and at the Fermi level can be too high.", "The remaining notes are on the crystal's structure and ground state.", "r²SCAN+U can choose the wrong magnetic order, or give one to a crystal that really has none."], "caution": "The crystal's structure or ground state is in some doubt; see the notes after the results.", "structure": {"cell": {"a": 5.605, "b": 5.188, "c": 7.441, "alpha": 90.13, "beta": 89.62, "gamma": 90.17}, "sites": [["Y", "2i", 0.0751, 0.5208, 0.2448], ["Y", "2i", 0.4194, 1.0193, 0.7553], ["Ni", "1a", 0, 0, 0], ["Ni", "1b", 0, 0, 0.5], ["Ni", "1e", 0.5, 0.5, 0], ["Fe", "1h", 0.5, 0.5, 0.5], ["O", "2i", 0.0297, 0.8958, 0.751], ["O", "2i", 0.1896, 0.3032, 0.9495], ["O", "2i", 0.3132, 0.8, 0.4483], ["O", "2i", 0.3111, 0.8026, 0.0511], ["O", "2i", 0.1947, 0.3059, 0.5534], ["O", "2i", 0.4702, 0.3977, 0.2499]], "relaxed_in": "r²SCAN+U (U = 2.4 eV on Ni and 2.5 eV on Fe)", "starting_structure": "a guess, made by putting other elements into another crystal's structure, and relaxing or resizing it with learned potentials"}, "values": {"filled_shells": {"Y 4d": {"electrons_per_atom": 1.2, "centre_eV": -3.58, "lower_mark_eV": -5.7, "upper_mark_eV": -1.6}, "Ni 3d": {"electrons_per_atom": 8.1, "centre_eV": -3.68, "lower_mark_eV": -5.7, "upper_mark_eV": -1.4}, "Fe 3d": {"electrons_per_atom": 5.6, "centre_eV": -6.3, "lower_mark_eV": -7.4, "upper_mark_eV": -2.6}, "O 2p": {"electrons_per_atom": 5.0, "centre_eV": -3.05, "lower_mark_eV": -5.6, "upper_mark_eV": -1.2}}, "states_at_the_fermi_level_per_eV_per_atom": 0.12, "mean_states_per_eV_per_atom_in_ranges_from_the_fermi_level": {"−1.5 to 0 eV": 0.47, "−0.3 to 0 eV": 0.16, "0 to 0.3 eV": 0.094, "0 to 1.5 eV": 0.1}, "shares_at_the_fermi_level_percent": {"O 2p": 66, "Ni 3d": 20, "Fe 3d": 7, "Y 4d": 2, "the rest": 5}, "states_at_the_fermi_level_per_eV_per_atom_of_its_element": {"Y 4d": 0.015, "Ni 3d": 0.17, "Fe 3d": 0.16, "O 2p": 0.14}}, "ground_state": {"method": "r²SCAN+U", "program": "our DFT code", "energy_above_hull_meV_per_atom": 4, "magnetic_order": "ferromagnetic"}, "notes_on_the_results": {"notes": ["Within 1.5 eV of the Fermi level the density of states, per eV and atom and averaged over about 0.1 eV, is highest (1.12) at the lower end of that range. Unaveraged, it is under 0.002, as in a gap or a very light band, from about +1.43 to +1.63 eV.", "The remaining notes are on the crystal's structure and ground state.", "The crystal's relaxation moved far from the starting structure.", "The electrons with a U may settle in several states, and this is the lowest that a search found in this cell.", "The crystal comes out as a metal with its U, which suits insulators: a U favours moments, and an order of charges or orbitals that would open a gap can be missed."]}, "run_times": {"this_property": ["Our DFT code, r²SCAN+U single point with density of states (20 atoms, 245 k-points, 1,404-point k-mesh for the density of states, spin-polarised): 4.9 min on 16 vCPUs (AMD EPYC)."]}}